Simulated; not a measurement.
{"formula": "SrZnAsBr", "space_group": "R-3m", "property": "electric field gradients and quadrupole couplings", "method": {"name": "r²SCAN+rVV10", "program": "dft", "known_error": "In our tests on 74 crystals, 83 quadrupole couplings of various elements lay typically 10% from the measured ones, and within 25% four times in five, though small ones can be far off."}, "notes": ["The gradients are for atoms at rest. Vzz is the tensor's principal value of largest size. A coupling is the size of eQVzz/h, for the isotope's tabulated quadrupole moment Q (Stone, IAEA, INDC(NDS)-0833, 2021)."], "caution": "The crystal's structure or ground state is in some doubt; see the notes after the results.", "structure": {"cell": {"a": 4.266, "c": 41.051}, "sites": [["Sr", "6c", 0, 0, 0.0876], ["Zn", "6c", 0, 0, 0.3107], ["As", "6c", 0, 0, 0.3733], ["Br", "6c", 0, 0, 0.2041]], "relaxed_in": "r²SCAN+rVV10", "starting_structure": "a calculated one from the Alexandria database"}, "values": {"sites": {"Sr": {"Vzz_1e21_V_per_m2": -0.33, "asymmetry": 0.0, "isotope": "87Sr", "quadrupole_coupling_size_MHz": 2.42, "highest_NQR_line_MHz": 0.403}, "Zn": {"Vzz_1e21_V_per_m2": -0.133, "asymmetry": 0.0, "isotope": "67Zn", "quadrupole_coupling_size_MHz": 0.392, "highest_NQR_line_MHz": 0.117}, "As": {"Vzz_1e21_V_per_m2": -4.66, "asymmetry": 0.0, "isotope": "75As", "quadrupole_coupling_size_MHz": 35.0, "highest_NQR_line_MHz": 17.5}, "Br": {"Vzz_1e21_V_per_m2": 0.86, "asymmetry": 0.0, "Vzz_axis": "along c", "isotope": "79Br", "quadrupole_coupling_size_MHz": 6.39, "highest_NQR_line_MHz": 3.2}}}, "ground_state": {"method": "r²SCAN+rVV10", "program": "dft", "energy_above_hull_meV_per_atom": 44, "magnetic_order": "none"}, "notes_on_the_results": {"notes": ["By Löwdin's projections, Br's p orbital along the axis of Vzz holds 1.80 electrons, and the two across it 1.79 each on average. These counts move charge from anions to cations, so they compare only between sites with like neighbours, and to about 0.03 electron. In our tests an imbalance of under 0.2 electron followed the gradient poorly.", "The remaining notes are on the crystal's structure and ground state.", "At its size, the gap in r²SCAN+rVV10 is typically 20 to 40% too narrow, by our tests, and can be under half the real one."]}, "run_times": {"this_property": ["r²SCAN+rVV10 single point with electric field gradients (8 atoms, 196 k-points): 23 s on 4 vCPUs (Intel Xeon).", "r²SCAN+rVV10 single point (8 atoms, 196 k-points): 27 s on 4 vCPUs (Intel Xeon).", "Together these used 3.3 vCPU-minutes."]}}